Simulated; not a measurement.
{"formula": "LiCu2Si", "space_group": "Fm-3m", "property": "Bader charges", "method": {"name": "r²SCAN, with Bader's analysis of the density", "program": "our DFT code", "known_error": "In our tests on over 100 crystals, our DFT code's and VASP's mean charges of an element differed by 0.01 e in the median, and by about 0.3 e at most, in perchlorates, where our DFT code's match a calculation with all the electrons."}, "notes": ["A Bader charge is not an oxidation state: in a salt it's usually smaller, and in an alloy it also counts how the atoms share the space.", "Our own script averages the atoms' charges, and gives any maximum of the density on a bond between two like atoms of a non-metal or metalloid to those atoms.", "Electrons between the atoms, as in an electride, count as an atom's unless the density has a maximum there."], "caution": "The crystal's structure or ground state is in some doubt; see the notes after the results.", "structure": {"cell": {"a": 5.701}, "sites": [["Li", "4a", 0, 0, 0], ["Cu", "8c", 0.25, 0.25, 0.25], ["Si", "4b", 0.5, 0.5, 0.5]], "relaxed_in": "r²SCAN", "starting_structure": "a measured one from the Crystallography Open Database"}, "values": {"mean_charges_e": {"Li": 0.84, "Cu": -0.27, "Si": -0.31}, "mean_basin_volumes_Å3": {"Li": 2.9, "Cu": 13.8, "Si": 15.9}}, "ground_state": {"method": "r²SCAN", "program": "our DFT code", "energy_above_hull_meV_per_atom": 10, "magnetic_order": "none"}, "notes_on_the_results": {"notes": ["The remaining notes are on the crystal's structure and ground state.", "Learned potentials relaxed some other structures of this formula and put them higher, and DFT didn't calculate them, so one may still be lower."]}, "run_times": {"this_property": ["Our DFT code, r²SCAN single point with Bader charges (4 atoms, 17×17×17 k-mesh): 8 s on 4 vCPUs (AMD EPYC)."]}}